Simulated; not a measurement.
{"formula": "ZnIn2SnO6", "space_group": "R3", "property": "surface energy and band edges", "of": {"face": "(1 1 -2 0)", "terminations": ["O, with O at 0.27 Å and O at 0.37 Å beneath it as cut", "O, with O at 0.16 Å, O at 0.32 Å and ZnIn2Sn at 1.06 Å beneath it as cut"]}, "method": {"name": "r²SCAN on a slab, with HSE06 for the band edges that are marked so", "program": "dft", "known_error": "In our tests on ten faces, ionisation energies were on average 0.4 eV off in HSE06 and 0.8 in r²SCAN, and up to 1.1 and 1.7 too low (MgO), and seven faces' affinities 0.3 and 0.4 eV off on average, and up to 0.9 and 1.2; the surface energy is untested."}, "notes": ["The band edges are the crystal's own, and leave out the face's states in the gap, which either side may hold.", "The slab's two sides differ, so its energy and stress are their means, and any pair of numbers is in the order of the terminations.", "The slab is bare and stoichiometric. A learned potential (PET-OMat) chose its cut and starting positions, from which r²SCAN relaxed it, with its middle held. A reconstruction may have been missed.", "The values leave out spin–orbit coupling.", "The remaining notes are on the crystal's structure and ground state.", "The gap of an oxide of Zn, Cd, In or tetravalent Sn in r²SCAN is often half the real one."], "structure": {"cell": {"a": 5.398, "c": 14.326}, "sites": [["Zn", "3a", 0, 0, 0], ["In", "3a", 0, 0, 0.2199], ["In", "3a", 0, 0, 0.7235], ["Sn", "3a", 0, 0, 0.5121], ["O", "9b", 0.012, 0.7118, 0.6112], ["O", "9b", 0.0198, 0.3137, 0.1135]], "relaxed_in": "r²SCAN", "starting_structure": "a calculated one from the Alexandria database", "slab": {"atoms": 60, "thickness_A": 16.2, "surface_cell": {"a": 5.7, "b": 7.85, "gamma": 85.7}}}, "values": {"mean_surface_energy_J_per_m2": 1.44, "ionisation_energy_eV": [7.38, 7.74], "electron_affinity_eV": [5.49, 5.85], "ionisation_energy_hse06_eV": [8.18, 8.56], "electron_affinity_hse06_eV": [5.21, 5.59], "filled_surface_states_above_valence_top_eV": 0.63, "mean_tensile_surface_stress_averaged_over_directions_N_per_m": 1.9, "outer_atoms_move_out_from_slab_middle_A": [{"O": -0.24}, {"O": -0.02}]}, "ground_state": {"method": "r²SCAN", "program": "dft", "energy_above_hull_meV_per_atom": 40, "magnetic_order": "none"}, "notes_on_the_results": {"notes": ["Relaxing forms new In–O bonds of 2.15 Å in place of severed ones.", "The cut breaks 9.0 In–O (2.12 to 2.26 Å), 4.5 Sn–O (2.04 to 2.13 Å) and 4.5 Zn–O (2.03 to 2.31 Å) bonds per nm², for the two new faces together."]}, "run_times": {"this_property": ["The learned potential PET-OMat, first guess at the structure, which DFT may not use (10 atoms): 8 s on 4 vCPUs (AMD EPYC).", "The learned potential PET-OMat, screening and relaxations of candidate slabs, 6 runs (at most 128 atoms): from 1.8 min (1 face) to 5.2 min (14 faces) on 16 vCPUs, summing to 17 min.", "r²SCAN single point, 15 runs: from 13 s (50 atoms, 16 k-points, cell with vacuum) to 4.8 min (90 atoms, 55 k-points, cell with vacuum) on 16 vCPUs (AMD EPYC), summing to 17 min.", "r²SCAN single point, 5 runs: from 12 s (10 atoms, 96 k-points) to 38 s (40 atoms, 6 k-points, cell with vacuum) on 4 vCPUs (AMD EPYC), summing to 89 s.", "r²SCAN single point, 3 runs (10 atoms): from 9 s (112 k-points) to 78 s (1,694 k-points) on 4 vCPUs (AMD EPYC), summing to 96 s.", "r²SCAN relaxation in a fixed cell, 2 runs (9 k-points, cell with vacuum): 22 s (40 atoms, 5 steps) and 39 s (60 atoms, 6 steps) on 16 vCPUs (AMD EPYC).", "r²SCAN single point with band energies (60 atoms, 12 k-points, bands at 29 k-points, cell with vacuum): 71 s on 16 vCPUs (AMD EPYC).", "r²SCAN single point with band energies, 2 runs (10 atoms, bands at 1 k-point): 6 s (4×4×4 k-mesh) and 7 s (98 k-points) on 4 vCPUs (AMD EPYC).", "HSE06 single point with band energies (10 atoms, 98 k-points, bands at 2 k-points): 14 s on 16 vCPUs (AMD EPYC).", "HSE06 single point (40 atoms, 6 k-points, cell with vacuum): 59 s on 16 vCPUs (AMD EPYC).", "Together these used 10 vCPU-hours.", "These runs were for 6 cuts of its faces together."]}}